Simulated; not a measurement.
{"formula": "CsPbCdCl5", "space_group": "C2/c", "property": "relaxed structure and formation energy", "method": {"name": "r²SCAN+rVV10", "program": "dft"}, "notes": ["A learned potential took the relaxation's first steps, and DFT finished it. No distortion of lower symmetry was looked for, except any that an order of spins or orbitals brings, so the crystal may be unstable against one.", "The values with spin–orbit coupling rest on a further run, with no atom moved. All the others leave it out. In our tests on four compounds of Pb, formation energies lay 0.12 eV per atom below measured enthalpies on average without the coupling, and 0.03 below with it.", "The hull is built from a list of measured and predicted phases of these elements, in the same method. Most of those were relaxed by a learned potential and then loosely by DFT, which in a few left the potential's cell as it was.", "Without spin–orbit coupling, which lowers free atoms of Tl, Pb, Bi and Po, the cohesive energy is too high.", "A label such as Cl1 counts that element's sites, in the structure's order.", "The formation energy is relative to bcc Cs, fcc Pb, hcp Cd and Cl₂ molecules.", "Our list of phases has no other structure of this formula, so none was compared.", "Without spin–orbit coupling, the gap in r²SCAN+rVV10 of a halide of Tl or Pb is typically about 10% too narrow.", "With spin–orbit coupling a gap in r²SCAN+rVV10 is usually too narrow, so it needn't be nearer the real one than the gap without."], "structure": {"cell": {"a": 9.215, "b": 12.842, "c": 10.023, "beta": 112.38}, "sites": [["Cs", "4e", 0, 0.3528, 0.25], ["Pb", "4a", 0, 0, 0], ["Cd", "4e", 0, 0.6859, 0.25], ["Cl", "4e", 0, 0.0927, 0.25], ["Cl", "8f", 0.1139, 0.2084, 0.6085], ["Cl", "8f", 0.1806, 0.4255, 0.9483]], "relaxed_in": "r²SCAN+rVV10", "before_relaxation": {"source": "a calculated one from the Alexandria database", "space_group": "C2/c", "cell": {"a": 9.614, "b": 13.002, "c": 10.455, "beta": 113.58}, "sites": [["Cs", "4e", 0, 0.3432, 0.25], ["Pb", "4a", 0, 0, 0], ["Cd", "4e", 0, 0.687, 0.25], ["Cl", "4e", 0, 0.0814, 0.25], ["Cl", "8f", 0.1093, 0.208, 0.6117], ["Cl", "8f", 0.1836, 0.4304, 0.9316]]}}, "values": {"formation_energy_eV_per_atom": -1.619, "energy_above_hull_meV_per_atom": 95, "cohesive_energy_eV_per_atom": 3.09, "band_gap_eV": 3.5, "gap_is_direct": false, "least_direct_gap_eV": 3.61, "density_g_per_cm3": 3.81, "volume_Å3_per_atom": 34.27, "magnetic_order": "none", "formation_energy_with_spin_orbit_eV_per_atom": -1.579, "band_gap_with_spin_orbit_eV": 3.12, "least_direct_gap_with_spin_orbit_eV": 3.23, "dimensions_of_bonding": 3, "is_polar": false, "nearest_neighbours_Å": {"Cd–Cl": 2.47, "Pb–Cl": 2.77, "Cs–Cl": 3.34}, "neighbours": {"Cs": "9 Cl at 3.34 to 4.08 Å", "Pb": "6 Cl (2 at 2.77, 2 at 2.93 and 2 at 2.95 Å) [PbCl₆ octahedron, angles 80 to 100°]", "Cd": "4 Cl (2 at 2.47 and 2 at 2.50 Å) [CdCl₄ tetrahedron, angles 99 to 118°]", "Cl1": "2 Pb at 2.77 Å (129° apart) and 1 Cs at 3.34 Å", "Cl2": "1 Cd at 2.47 Å, 1 Pb at 2.93 Å (Cd–Cl–Pb 123°) and 2 Cs at 3.38 and 3.82 Å", "Cl3": "1 Cd at 2.50 Å, 1 Pb at 2.95 Å (Cd–Cl–Pb 130°) and 2 Cs at 3.51 and 4.08 Å"}, "lowest_mixture_of_other_formulas": [{"formula": "CsCdCl3", "space_group": "P6_3/mmc", "share_of_atoms": 0.625, "formation_energy_eV_per_atom": -1.864, "structure_is_from": "the Materials Project"}, {"formula": "PbCl2", "space_group": "Pnma", "share_of_atoms": 0.375, "formation_energy_eV_per_atom": -1.464, "structure_is_from": "the Materials Project"}], "energy_above_that_mixture_meV_per_atom": 95}, "notes_on_the_results": {"notes": ["Through its 6 Cl, Pb shares corners with 2 Pb (Pb–Cl–Pb 129°) and 4 Cd. Through its 4 Cl, Cd shares corners with 4 Pb. That count leaves out Cs.", "No moments survive from a start with parallel spins.", "The band gap is indirect, from the zone-boundary point k = (0, 1, 0) to Γ. The least direct gap lies at Γ. Here k is in the reciprocal axes of the conventional cell."], "on_the_method": {"known_error": "On compounds with a large volume per atom in our tests, it missed measured formation enthalpies by 0.06 eV per atom and volumes by 1.7% on average. Its competing phases and elements may have used any of our builds. Put on one zero, their energies agreed within 0.13 meV per atom in nine of ten, but about one magnetic run in fifty ended in another state."}}, "run_times": {"relaxation_and_ground_state": ["The learned potential PET-MAD, first guess at the structure, which DFT may not use (16 atoms): 9 s on 4 vCPUs (AMD EPYC).", "r²SCAN+rVV10 single point, 2 runs (16 atoms): 4 s (3×3×3 k-mesh, spin-polarised) and 15 s (84 k-points) on 16 vCPUs.", "r²SCAN+rVV10 single point (16 atoms, 16 k-points): 15 s on 4 vCPUs (Intel Xeon).", "r²SCAN+rVV10 relaxation (16 atoms, 3×3×3 k-mesh, 7 steps): 16 s on 16 vCPUs (Intel Xeon).", "r²SCAN+rVV10 single point with band energies, 3 runs (16 atoms, 3×3×3 k-mesh): from 11 s (bands at 15 k-points) to 16 s (bands at 55 k-points) on 16 vCPUs (Intel Xeon), summing to 40 s.", "r²SCAN+rVV10+SOC single point with band energies, 2 runs (16 atoms, 16 k-points): 25 s (bands at 10 k-points) and 41 s (with a search for the band edges over many further k-points) on 16 vCPUs (Intel Xeon).", "Together these used 39 vCPU-minutes."]}}